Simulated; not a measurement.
{"material": "HfSeS on ZrS₂", "family": "stacked monolayers of transition-metal dichalcogenides", "design": {"first": "ZrS2", "second": "HfSeS"}, "what": "The band offsets of one monolayer on another. The barrier for an electron is the second sheet's conduction edge less the first's, and for a hole the first's valence edge less the second's. Where a sheet's two faces are of different elements, the one named last faces the other sheet. A polar sheet's free structure may be given either way up. No sheet's stability was tested. Structures are Cartesian, in Å.", "method": "Each free sheet is relaxed in r²SCAN+rVV10 within its structure type, after a rough relaxation in PBEsol. Its band edges against the vacuum are HSE06's, with r²SCAN's shift by spin–orbit coupling. A slightly strained common cell, relaxed in r²SCAN+rVV10, adds the dipole that joining makes. It stands for a twisted or incommensurate stack, on which the spacing and binding depend. The sheets' mixing of states and screening of each other are left out, as are excitons, and an alloy is one ordered cell. All is in VASP, without spin polarisation.", "check_against_measurements": {"summary": "Five measured barriers for electrons, all between dichalcogenides of Mo, W or Pt, were missed by 0.07 eV on average, and the difference between two that share a sheet by 0.13 eV, against 0.29 for predicting no change. Three are differences of excitons' energies that neglect their binding, so are probably too small (Baranowski 2017, Catanzaro 2023, Zhao 2024), one is converted from a valence offset (Li 2021, with Goryca 2019's gaps), and the only one from tunnelling spectra was missed by 0.26 eV (Zhang 2025). No polar sheet, no sheet of Zr, Hf or Pd, and no gap or binding energy was checked.", "properties": {"barrier for electrons": {"bar": "missed, with only five measured junctions and four independent changes, where it asks for six of each (their error in a change was 0.13 eV, against 0.29 for predicting none)", "least_change_taken_as_resolved": "0.3 eV"}}, "failed": {"barrier for holes": "an error in a change of 1.12 eV, against a bar of 0.35 and 1.07 for predicting no change, mostly through three doubtful measurements among nine"}}, "caution": "Some of these results are doubtful; see the notes after them.", "first": {"name": "ZrS2", "formula": "ZrS2", "structure_type": "octahedra, like CdI₂", "edges_against_the_facing_vacuum_eV": {"r2SCAN": {"valence": -6.782, "conduction": -5.244}, "HSE06": {"valence": -7.099, "conduction": -5.074}, "HSE06_with_spin_orbit_shift": {"valence": -7.056, "conduction": -5.076}}, "edges_in_this_cell's_zone": ["Γ", "M"], "gap_eV": 1.981, "least_direct_gap_eV": 2.562, "vacuum_rise_from_far_to_facing_side_eV": -0.0, "before_relaxing": {"symbols": ["S", "Zr", "S"], "cell": [[3.6751, 0.0, 0.0], [-1.83755, 3.18273, 0.0], [0.0, 0.0, 16.900193]], "positions": [[-0.0, 2.12182, 7.0], [0.0, 0.0, 8.450097], [1.83755, 1.06091, 9.900193]]}, "relaxed": {"symbols": ["S", "Zr", "S"], "cell": [[3.678316, 0.0, 0.0], [-1.839158, 3.185515, 0.0], [0.0, 0.0, 16.88292]], "positions": [[-0.0, 2.123677, 7.0], [-0.0, 0.0, 8.44146], [1.839158, 1.061838, 9.88292]]}}, "second": {"name": "HfSeS", "formula": "HfSeS", "structure_type": "octahedra, like CdI₂", "edges_against_the_facing_vacuum_eV": {"r2SCAN": {"valence": -6.076, "conduction": -4.917}, "HSE06": {"valence": -6.325, "conduction": -4.769}, "HSE06_with_spin_orbit_shift": {"valence": -6.178, "conduction": -4.767}}, "edges_in_this_cell's_zone": ["Γ", "M"], "gap_eV": 1.411, "least_direct_gap_eV": 2.289, "vacuum_rise_from_far_to_facing_side_eV": -0.069, "before_relaxing": {"symbols": ["S", "Hf", "Se"], "cell": [[3.6465, 0.0, 0.0], [-1.82325, 3.157962, 0.0], [0.0, 0.0, 17.129279]], "positions": [[-0.0, 2.105308, 7.0], [0.0, 0.0, 8.438812], [1.82325, 1.052654, 10.129279]]}, "relaxed": {"symbols": ["S", "Hf", "Se"], "cell": [[3.689182, 0.0, 0.0], [-1.844591, 3.194925, 0.0], [0.0, 0.0, 16.992775]], "positions": [[-0.0, 2.12995, 7.0], [-0.0, 0.0, 8.385896], [1.844591, 1.064975, 9.992775]]}}, "alignment": "type II, with electrons in ZrS₂ and holes in HfSeS, 1.13 eV apart", "barriers_from_first_into_second_eV": {"electron": 0.278, "hole": -0.847}, "stack": {"principal_strains": [[0.0015, 0.0015], [-0.0015, -0.0015]], "spacing_A": 3.322, "rigid_binding_meV_per_A2": 13.56, "rise_of_second_sheet_by_the_dipole_eV": -0.031, "before_relaxing": {"symbols": ["S", "Zr", "S", "S", "Zr", "S", "S", "Zr", "S", "S", "Zr", "S", "S", "Zr", "S", "S", "Zr", "S", "S", "Zr", "S", "S", "Hf", "Se", "S", "Hf", "Se", "S", "Hf", "Se", "S", "Hf", "Se", "S", "Hf", "Se", "S", "Hf", "Se", "S", "Hf", "Se"], "cell": [[9.746294, 0.0, 0.0], [-4.873147, 8.440538, 0.0], [0.0, 0.0, 23.277695]], "positions": [[4.176983, 0.803861, 7.0], [6.265475, 1.205791, 8.44146], [4.873147, 2.813513, 9.88292], [3.480819, 4.421234, 7.0], [5.569311, 4.823165, 8.44146], [4.176984, 6.430886, 9.88292], [0.696164, 2.009652, 7.0], [2.784656, 2.411582, 8.44146], [1.392328, 4.019304, 9.88292], [2.784655, 8.038608, 7.0], [0.0, 0.0, 8.44146], [8.353967, 1.607722, 9.88292], [-0.0, 5.627025, 7.0], [2.088492, 6.028956, 8.44146], [0.696164, 7.636677, 9.88292], [6.961638, 3.215443, 7.0], [-0.696164, 3.617373, 8.44146], [-2.088491, 5.225095, 9.88292], [-3.480819, 6.832816, 7.0], [-1.392328, 7.234747, 8.44146], [2.088492, 0.40193, 9.88292], [2.398492, 5.395095, 13.28492], [1.702328, 7.404747, 14.670816], [0.31, 5.797025, 16.277695], [5.183147, 2.983513, 13.28492], [4.486983, 4.993165, 14.670816], [3.094656, 3.385443, 16.277695], [7.967803, 0.57193, 13.28492], [7.271639, 2.581582, 14.670816], [5.879311, 0.973861, 16.277695], [-1.082328, 4.189304, 13.28492], [-1.778491, 6.198956, 14.670816], [6.575475, 4.591234, 16.277695], [1.702328, 1.777722, 13.28492], [1.006164, 3.787373, 14.670816], [-0.386164, 2.179652, 16.277695], [-0.386164, 7.806677, 13.28492], [3.790819, 1.375791, 14.670816], [-2.474655, 8.208608, 16.277695], [5.879311, 6.600886, 13.28492], [0.31, 0.17, 14.670816], [3.79082, 7.002817, 16.277695]]}, "relaxed": {"symbols": ["S", "Zr", "S", "S", "Zr", "S", "S", "Zr", "S", "S", "Zr", "S", "S", "Zr", "S", "S", "Zr", "S", "S", "Zr", "S", "S", "Hf", "Se", "S", "Hf", "Se", "S", "Hf", "Se", "S", "Hf", "Se", "S", "Hf", "Se", "S", "Hf", "Se", "S", "Hf", "Se"], "cell": [[9.746294, 0.0, 0.0], [-4.873147, 8.440538, 0.0], [0.0, 0.0, 23.19761]], "positions": [[4.176921, 0.802638, 7.000243], [6.265752, 1.204251, 8.438328], [4.870889, 2.81218, 9.864867], [3.479549, 4.421677, 7.000327], [5.57035, 4.824693, 8.439089], [4.177467, 6.431584, 9.883949], [0.695797, 2.009146, 7.000329], [2.78259, 2.411939, 8.438796], [1.392102, 4.018964, 9.882555], [2.786226, 8.037991, 7.000314], [0.000206, -0.000493, 8.442969], [8.354724, 1.610369, 9.87773], [-0.000291, 5.626383, 7.001979], [2.089307, 6.028296, 8.439139], [0.699042, 7.636665, 9.87677], [6.961812, 3.216641, 7.00031], [-0.69644, 3.617643, 8.438896], [-2.090542, 5.225951, 9.881065], [-3.481223, 6.833791, 7.0], [-1.392741, 7.235159, 8.439282], [2.088955, 0.399572, 9.882123], [2.400253, 5.397314, 13.197442], [1.702321, 7.404211, 14.587782], [0.310459, 5.797542, 16.196662], [5.185595, 2.98478, 13.209964], [4.486627, 4.995018, 14.58798], [3.094599, 3.385195, 16.19662], [7.96655, 0.566854, 13.200753], [7.273042, 2.581175, 14.588801], [5.879371, 0.972891, 16.196971], [-1.080751, 4.186844, 13.199447], [-1.779042, 6.198968, 14.587229], [6.57592, 4.592338, 16.196798], [1.700952, 1.780308, 13.197235], [1.006291, 3.78744, 14.587586], [-0.386879, 2.179007, 16.19761], [-0.3903, 7.80788, 13.20065], [3.789688, 1.375199, 14.588307], [-2.475295, 8.208865, 16.196858], [5.881255, 6.601025, 13.194956], [0.310577, 0.169638, 14.586439], [3.79126, 7.003231, 16.197114]]}}, "notes_on_the_results": {"warnings": ["One barrier is too near zero for this method to settle the type of alignment."]}, "run_times": ["r²SCAN+rVV10 relaxation of a free sheet in VASP, on 9×9 k-points, 2 runs (3 atoms): 298 to 1,118 s each on 16 vCPUs (AMD EPYC, Intel Xeon).", "r²SCAN and HSE06 bands of a free sheet in VASP, on 12×12 k-points, 2 runs (3 atoms): 104 to 145 s each on 16 vCPUs (Intel Xeon).", "r²SCAN bands of a free sheet with spin–orbit coupling in VASP, on 24×24 k-points, 2 runs (3 atoms): 201 to 318 s each on 16 vCPUs (AMD EPYC, Intel Xeon).", "r²SCAN+rVV10 search for the stack's spacing in VASP, on 3×3 k-points (42 atoms): 1,954 s on 16 vCPUs (AMD EPYC).", "r²SCAN+rVV10 relaxation of the stack in VASP, on 3×3 k-points (42 atoms): 1,621 s on 16 vCPUs (AMD EPYC).", "r²SCAN+rVV10 energy and dipole of the stack in VASP, on 3×3 k-points (42 atoms): 993 s on 16 vCPUs (AMD EPYC).", "r²SCAN+rVV10 energy and dipole of the stack's lower sheet in VASP, on 3×3 k-points (21 atoms): 465 s on 16 vCPUs (AMD EPYC).", "r²SCAN+rVV10 energy and dipole of the stack's upper sheet in VASP, on 3×3 k-points (21 atoms): 940 s on 16 vCPUs (AMD EPYC)."]}